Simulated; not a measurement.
{"step": "Ta(CH3O)2N* → Ta(CH3O)N* + CH3O*", "face": "ε-TaN(10-11)", "about": "Part of a network of reactions for the thermal atomic layer deposition of TaN on itself. The slab was cut from the crystal at rev-vdW-DF2's lattice (a = 5.210, c = 2.913 Å), and is 9.2 Å thick, with its lowest 58% of atoms held and N outermost. In rev-vdW-DF2 it had the lowest surface energy of 12 endings with the film's own formula, of 4 low-index faces that aren't polar, each in its smallest cell. In rev-vdW-DF2's tests of this slab with Cl, CO and an adatom, a finer k-mesh than the energies' moved an energy of adsorption by up to 0.02 eV (0.7%), a wider cell (where the site was the same) by 0.006 eV (0.3%), and more held layers by 0.03 eV (1.1%), where the percentages are of those energies' mean size. Vibrations are taken on a rigid slab, so by the reduced mass the stretch of a bond to one of its N, other than H's, can be a quarter or more too low. The film is taken to be this form of the crystal, though it may grow in another, or be amorphous.", "method": "Plane-wave PAW DFT in our DFT code. rev-vdW-DF2 made the structures and vibrations, from starts that learned potentials proposed, and r²SCAN+rVV10, optB88-vdW and RPBE are single points on those structures. optB88-vdW is close kin to rev-vdW-DF2, so their agreement shows little, and RPBE has no dispersion, so it binds large fragments too weakly. A star marks what is adsorbed. Each fragment is alone in its cell on a clean face, where a film that grows is crowded and rough. Energies are electronic, with no zero-point energy unless they say so. The slab is Ta48N48, with its lowest 56 atoms held, in a cell of 1.12 nm² by 27.5 Å, with a dipole correction. Its k-mesh is 2×2 shifted for structures and 3×3 shifted for energies, which are extrapolated from a Gaussian smearing of 0.2 eV. Each energy had a search for lower electronic states. rev-vdW-DF2's also tested for a magnet, and the other methods have spin only where it found one. Wavenumbers are with the slab held still, so by the reduced mass the stretch of a bond to one of its atoms is too low, by up to about half where that atom is much the lighter. Reactants and products are each at their lowest found, and apart, from runs that aren't among those timed here. Atoms count as bonded within 1.22 times the sum of their covalent radii plus 0.1 Å, and hollows of different stacking aren't told apart.", "search": "The learned potential PET-MAD began 18 scans and 40 guesses with the bonds half made, and refined the lowest, which it also tried at 24 other places. Another learned potential climbed from 32 copies of the lowest tops. DFT tried 2 of the lowest paths, and a lower one may exist. Moves between sites and conformers are taken to be faster than the step. One calculator jumped between all these structures, which is the likely cause of any warning on its trajectory's energy.", "known_errors": ["Against 15 barriers of small molecules on Ru, Rh, Ir and NiAl, derived from measurements (three are those of functionals that match molecular beams, one of them RPBE), the mean absolute error was 0.41 eV (46% of the mean size) in rev-vdW-DF2, 0.50 (55%) in r²SCAN+rVV10, 0.35 (39%) in optB88-vdW and 0.16 (18%) in RPBE. On average rev-vdW-DF2 put the 7 from the gas 0.56 eV (77%) too low, the 5 splittings on the surface 0.29 eV (31%) too low and the 3 recombinations 0.28 eV (22%) too high. In rev-vdW-DF2, 29 differences between them of over 0.2 eV (0.87 on average) were 58% off, and 86% had the right sign. So rev-vdW-DF2 missed our pass mark (0.2 eV and 25%, with differences under 50% off and 85% right in sign). RPBE met it. Trends between faces are barely tested. No measured case had a halogen, a precursor or a large ligand, or was on Mo or a silicide.", "In all 26 whole reactions that were checked against tabulated enthalpies (of metal halides, carbonyls and RuO₄), all four methods put the way from the gaseous precursor to the film too far uphill, by a mean 1.6 to 1.9 eV a molecule (47% to 57% of the mean size). Their spread doesn't show this error, and how it's shared among the steps is unknown.", "A random 162 steps were searched again on PET-MAD alone, about three times as hard and from another seed. In rev-vdW-DF2 its top was over 0.1 eV lower (about 14% of a typical barrier) in 24, and that much higher in 11. Only 10 of the lower ones were converged saddles that lead to the products, and those were at most 0.5 eV lower.", "As a test of the program alone, VASP made r²SCAN+rVV10 single points on the same structures for 1099 steps of smaller fragments without spin. Its barriers differed from our DFT code's by a mean 0.004 eV (0.6% of their mean size), and by at most 0.03."], "outcome": "The top is a saddle that was converged on DFT's forces, with a negative curvature along its mode. DFT relaxations from its two sides gave the structures before and after it. Those could stop at 0.05 eV/Å, so either may be a shelf and no true minimum.", "top_above_the_reactants_eV": {"rev-vdW-DF2": 0.91, "r²SCAN+rVV10": 1.01, "optB88-vdW": 0.96, "RPBE": 0.89, "range": "0.12 eV, 13% of their mean size (0.10 eV without RPBE)"}, "reaction_energy_eV": {"rev-vdW-DF2": 0.14, "r²SCAN+rVV10": 0.2, "optB88-vdW": 0.22, "RPBE": 0.15, "range": "0.08 eV, 45% of their mean size (0.08 eV without RPBE)", "signs": "agree"}, "rates": {"about": "By transition-state theory, at kT/h over the highest in free energy of the top and the two sides, with no tunnelling, diffusion or count of equivalent paths. Where two fragments meet, a constant is per site, and is to be multiplied by both coverages. The adsorbate's atoms vibrate harmonically on a rigid slab, with imaginary modes and those under 50 cm⁻¹ raised to that, which understates the entropy of what is loosely bound.", "°C": [200, 300, 400], "forward": {"rev-vdW-DF2_zero_point_change_to_the_top_eV": -0.03, "rev-vdW-DF2_prefactor_over_the_top_at_300_°C_per_s": "2.3e+13", "log10_rate_constant_per_s": {"rev-vdW-DF2": [3.9, 5.6, 6.8], "r²SCAN+rVV10": [2.9, 4.8, 6.1], "optB88-vdW": [3.4, 5.2, 6.4], "RPBE": [4.1, 5.8, 6.9], "range": [1.2, 1.0, 0.8], "range_without_RPBE": [1.0, 0.8, 0.7]}}, "backward": {"rev-vdW-DF2_zero_point_change_to_the_top_eV": -0.02, "rev-vdW-DF2_prefactor_over_the_top_at_300_°C_per_s": "4.2e+12", "log10_rate_constant_per_s": {"rev-vdW-DF2": [4.6, 6.0, 7.0], "r²SCAN+rVV10": [4.2, 5.7, 6.7], "optB88-vdW": [5.0, 6.3, 7.3], "RPBE": [4.9, 6.3, 7.2], "range": [0.8, 0.6, 0.6], "range_without_RPBE": [0.8, 0.6, 0.6]}}}, "in_rev-vdW-DF2": {"apart": {"Ta(CH3O)2N*": "Ta to 1 N and 4 Ta; O to 1 Ta; N to 2 Ta", "Ta(CH3O)N*": "Ta to 2 N and 4 Ta; N to 2 Ta", "CH3O*": "O to 2 Ta"}, "along_the_path": {"before": {"eV_against_the_top_on_the_structures_mesh": -0.15, "parting_Ta1–O11_Å": 2.63, "bonded": "Ta to 2 N and 4 Ta; O to 2 Ta; N to 2 Ta"}, "top": {"eV_against_the_top_on_the_structures_mesh": 0.0, "parting_Ta1–O11_Å": 3.2, "bonded": "Ta to 2 N and 3 Ta; O to 2 Ta; N to 2 Ta"}, "after": {"eV_against_the_top_on_the_structures_mesh": -0.73, "parting_Ta1–O11_Å": 4.3, "bonded": "Ta to 2 N and 4 Ta; O to 1 Ta; N to 2 Ta"}}, "at_the_top": {"bonds_to_the_slab_Å": {"Ta1–N(s)": [2.01, 2.1], "Ta1–Ta(s)": [2.93, 2.97, 2.98], "O11–Ta(s)": [2.04, 2.45], "N12–Ta(s)": [2.19, 2.21]}, "own_bonds_Å": {"Ta1–O6": 1.9, "C2–O6": 1.41, "C7–O11": 1.44, "Ta1–N12": 1.87}, "bader_charge_e": -0.52, "bader_charges_e": {"Ta1": 2.14, "C2": 0.54, "O6": -1.18, "C7": 0.46, "O11": -1.21, "N12": -1.39}, "work_function_eV": {"clean": 4.28, "with_it": 3.44}, "d_band_centre_of_the_bonded_atoms_when_clean_eV": 0.9, "largest_move_of_a_slab_atom_Å": 0.2, "wavenumbers_cm-1": "98i 27i 45 58 78 93 123 140 156 172 183 195 219 335 400 437 501 722 992 1124 1129 1136 1138 1148 1415 1430 1433 1442 1442 1444 2911 2917 2979 2981 2989 3000", "structure_Å": "Ta1 0.00 0.00 1.10; C2 0.44 0.85 4.20; H3 -0.40 1.03 4.89; H4 1.00 -0.03 4.55; H5 1.10 1.72 4.20; O6 -0.06 0.63 2.89; C7 -3.06 1.27 2.11; H8 -2.91 0.20 2.35; H9 -2.37 1.87 2.72; H10 -4.10 1.54 2.34; O11 -2.81 1.48 0.71; N12 1.42 -1.16 0.75; Ta(s) -1.80 0.41 -1.24; Ta(s) 0.27 -2.26 -0.80; N(s) 0.24 1.04 -0.71; Ta(s) 2.43 0.34 -0.49; N(s) -1.35 -1.18 0.19; Ta(s) -3.03 3.09 -0.52"}}, "run_times": ["a search for a fragment's poses with the learned potential PET-MAD (108 atoms): 994 s on 16 vCPUs (AMD EPYC).", "a search for a step's saddles with the learned potential PET-MAD (108 atoms): 1,124 s on 16 vCPUs (AMD EPYC).", "rev-vdW-DF2 search for a saddle and its ends in our DFT code, with the learned potential PET-MAD choosing the steps (108 atoms): 1,448 s on 16 vCPUs (AMD EPYC).", "rev-vdW-DF2 relaxation of a slab in our DFT code (96 atoms): 72 s on 16 vCPUs (AMD EPYC).", "rev-vdW-DF2 single point on a slab in our DFT code, with a search for lower electronic states, 3 runs (96 to 108 atoms): 88 to 885 s each on 16 vCPUs (AMD EPYC, Intel Xeon).", "r²SCAN+rVV10 single point on a slab in our DFT code, with a search for lower electronic states, 2 runs (96 to 108 atoms): 280 to 813 s each on 16 vCPUs (AMD EPYC, Intel Xeon).", "optB88-vdW single point on a slab in our DFT code, with a search for lower electronic states, 2 runs (96 to 108 atoms): 127 to 154 s each on 16 vCPUs (AMD EPYC, Intel Xeon).", "RPBE single point on a slab in our DFT code, with a search for lower electronic states, 2 runs (96 to 108 atoms): 103 to 149 s each on 16 vCPUs (AMD EPYC, Intel Xeon).", "searches for saddles and their ends with a learned potential, and not DFT (108 atoms): 45 s on one shared H100.", "rev-vdW-DF2 force constants of an adsorbate by finite differences in our DFT code, 2 runs (108 atoms): 1,253 to 2,010 s each on 16 vCPUs (AMD EPYC, Intel Xeon)."]}